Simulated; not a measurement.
{"formula": "YSc3O6", "space_group": "Ia-3", "property": "point defect", "of": {"defect": "F on O's site"}, "method": {"name": "r²SCAN supercell at one k-point, searched from several starting structures in PBEsol, corrected for its size, and set against HSE06's band edges, with the energies of the states that are stable or nearly so from a larger supercell of 160 atoms", "program": "VASP 6.6.1, with our DFT code for the band edges and the permittivity, and pydefect 0.10.1 for the correction", "known_error": "Twenty donors' levels were 0.15 eV from measured ones on average, but the seven deeper than 0.1 eV were 0.4 off and the worst 1.4; formation energies were 0.5 eV off for Schottky and Frenkel pairs, nearly all in halides, and a like calculation of neutral oxygen vacancies was 0.8 eV off; those tests had no larger supercell."}, "notes": ["The remaining notes are on the crystal's structure and ground state.", "The gap in r²SCAN is typically 20 to 30% too narrow, by our tests."], "caution": "Some of these results are doubtful; see the notes after them.", "structure": {"cell": {"a": 10.032}, "sites": [["Y", "8a", 0, 0, 0], ["Sc", "24d", 0.2804, 0, 0.25], ["O", "48e", 0.1022, 0.1484, 0.6318]], "relaxed_in": "r²SCAN", "starting_structure": "an ordered model of a disordered alloy, made by putting other elements into a structure from the Materials Project or the Crystallography Open Database and relaxing it with the learned potential PET-OMat"}, "values": {"host_band_gap_eV": 5.41, "stable_charges": [1], "further_charges_may_be_stable": true, "transition_levels": [], "formation_energy_with_fermi_level_at_valence_band_top_eV": {"+1": -4.06}, "formation_energy_with_fermi_level_in_mid_gap_eV": -1.35, "growth_for_these_energies": {"favours_the_defect": "most", "chemical_potentials_from_elements_at_0_K_eV": {"F": -6.15, "O": -6.43}, "in_equilibrium_with": ["the phases into which the crystal would decompose, in its place", "elemental Sc", "solid Y₃ScO₆ (structure by analogy)", "solid YOF from the Materials Project"]}}, "ground_state": {"method": "r²SCAN", "program": "our DFT code", "energy_above_hull_meV_per_atom": 33, "magnetic_order": "none"}, "notes_on_the_results": {"notes": ["Charges from +1 to −1 were calculated, in a supercell of 80 atoms whose images lie 10.0 Å apart. There, at one mean-value k-point, away from Γ, VASP relaxed 15 defect structures with PBEsol, and then, with r²SCAN, the best at each charge that the defect held. A relaxation stops, often at its first step in the second functional, once it is predicted to gain under 4 meV more in the first or 8 meV in the second, and that gain is counted. One that runs out of steps may have up to 50 meV left. The size correction (after Kumagai and Oba) uses a static permittivity of 17.1.", "Aligned by the mean electrostatic potential, HSE06's valence-band top lies 0.69 eV below r²SCAN's, and its conduction-band bottom 0.54 eV above r²SCAN's, whose gap is 4.19 eV with the supercell's settings. Unless it is said below, a deep level stays put while those edges move, so its depth changes by that edge's shift.", "With r²SCAN, VASP also relaxed the states that are stable or nearly so in a larger supercell, of 160 atoms whose images lie 14.2 Å apart, and corrected them likewise. That changed their energies by +0.01 eV at +1, +0.06 eV at 0 with the electron trapped and 0.00 eV at −1. The results include those changes, while the structures and any other state's energy are the first cell's. Counting from the valence-band top, the first cell alone gave (+1/−1) at 5.16 eV. Not all of that is settled.", "At a charge of +1, it has 3 Sc at 2.20 to 2.44 Å and 1 Y at 2.32 Å, where O had 3 Sc at 2.08 to 2.24 Å and 1 Y at 2.24 Å. At a charge of −1, it has 3 Sc at 2.11 to 2.47 Å and 1 Y at 2.32 Å, where O had 3 Sc at 2.08 to 2.24 Å and 1 Y at 2.24 Å.", "These energies put the crystal 33 meV per atom above its competing phases of other formulas, so it is taken as level with them, which narrows the chemical potentials' range or fixes them.", "At a charge of −1 the extra electrons spread widely from each of the search's usual starting structures that settled in PBEsol, whose conduction band lies too low. So four distorted starting structures were relaxed again at a k-point where that band lies 0.57 eV higher. The lowest structure that kept those electrons localised was relaxed in r²SCAN at the usual k-point, and kept them there too.", "These further numbers aren't settled. The distortion that traps the electron costs 0.64 eV, so that its light would peak at 4.65 eV.", "At a charge of −1, but for the move of the conduction-band bottom to HSE06's, electrons are bound hardly more deeply than in the perfect crystal, if at all, and may lie on the host. So that charge isn't counted. Whether a charge more negative than +1 is stable isn't known, since that turns on an energy that this method can't give.", "These numbers aren't settled, and are only for information. With the Fermi level at the valence-band top, the formation energy came out at 1.23 eV at a charge of 0 and 6.25 eV at −1. Counted from the valence-band top, the runs put the level (+1/−1) at 5.16 eV.", "F₂ and O₂ are taken as no richer than at 1000 K and 1 bar, and all else is at 0 K. With the Fermi level less than 4.06 eV above the valence-band top its energy is below zero, so it would form until it had pushed the Fermi level back.", "Only the nearest neighbours are listed, so longer bonds may be left out. HSE06 often makes so wide a gap too narrow, by a few tenths of an eV or, in the widest, by over 2 eV, so levels may lie further from one edge or both than is given, and one just inside the true gap may be missed. The edges' error also passes into the formation energies of charged states, and of those with a shallow or localised carrier."]}, "run_times": {"this_property": ["Our DFT code, r²SCAN single point (40 atoms, 3×3×3 k-mesh): 6 s on 16 vCPUs (AMD EPYC).", "Our DFT code, HSE06 single point with band energies (40 atoms, 3×3×3 k-mesh, bands at 4 k-points): 2.9 min on 16 vCPUs (AMD EPYC).", "Our DFT code, r²SCAN single point with band energies (40 atoms, 32 k-points, bands at 4 k-points): 40 s on 4 vCPUs (Intel Xeon Platinum 8259CL).", "Our DFT code, r²SCAN DFPT Γ-point phonons, permittivity and Born charges with their ground state (40 atoms, 3×3×3 k-mesh, further k-points of its own for the field's response): 1.7 min on 16 vCPUs (AMD EPYC).", "pydefect, finite-size charge corrections, 22 runs: 2 to 3 s each on 4 vCPUs, summing to 58 s.", "Its runs, timed or not, include those on the perfect crystal, and any on an element, but not those behind its hull of competing phases."]}}